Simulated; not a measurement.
{"formula": "Ba3P3O10Cl", "space_group": "Pca2_1", "property": "relaxed structure and ground state", "method": {"name": "PBE+D3", "program": "dft", "in_general": "The crystal is relaxed with density functional theory in a plane-wave PAW code, using PBE+D3, with spin. That is PBE, a GGA functional, with the D3(BJ) correction for dispersion forces. DFT starts from a learned potential's guess (PET-MAD or PET-OMat) where that lies near the starting structure, and from the starting structure too where the guess goes far. A few collinear magnetic orders are tried wherever a moment survives, and the relaxation keeps the starting symmetry unless such an order lowers it. All this is at 0 K, for perfectly ordered crystals, without zero-point energy, spin–orbit coupling or a Hubbard U."}, "structure": {"cell": {"a": 14.266, "b": 5.596, "c": 14.232}, "sites": [["Ba", "4a", 0.0575, 0.0103, 0], ["Ba", "4a", 0.183, 0.4994, 0.4249], ["Ba", "4a", 0.2025, 0.9996, 0.7131], ["P", "4a", 0.0326, 0.5015, 0.654], ["P", "4a", 0.083, 0.5141, 0.8612], ["P", "4a", 0.1798, 0.4902, 0.1305], ["O", "4a", 0.0077, 0.5196, 0.9373], ["O", "4a", 0.0223, 0.5435, 0.7645], ["O", "4a", 0.0476, 0.2396, 0.6329], ["O", "4a", 0.0689, 0.4038, 0.1237], ["O", "4a", 0.1, 0.6784, 0.6103], ["O", "4a", 0.1368, 0.2776, 0.8579], ["O", "4a", 0.1483, 0.732, 0.866], ["O", "4a", 0.1858, 0.7395, 0.0871], ["O", "4a", 0.2105, 0.4808, 0.2328], ["O", "4a", 0.2241, 0.2916, 0.0704], ["Cl", "4a", 0.1203, 0.9955, 0.3604]], "relaxed_in": "PBE+D3", "starting_structure": "a measured one from the Crystallography Open Database", "before_relaxation": {"space_group": "Pca2_1", "cell": {"a": 14.277, "b": 5.597, "c": 14.159}, "sites": [["Ba", "4a", 0.0577, 0.0127, 0], ["Ba", "4a", 0.1829, 0.4991, 0.4269], ["Ba", "4a", 0.2027, 0.9973, 0.7132], ["P", "4a", 0.0349, 0.5034, 0.6515], ["P", "4a", 0.0852, 0.5137, 0.8594], ["P", "4a", 0.1774, 0.4913, 0.1316], ["O", "4a", 0.0082, 0.5182, 0.9326], ["O", "4a", 0.0298, 0.5447, 0.7604], ["O", "4a", 0.0508, 0.2467, 0.6299], ["O", "4a", 0.0676, 0.4099, 0.1254], ["O", "4a", 0.098, 0.6797, 0.605], ["O", "4a", 0.1385, 0.2804, 0.8571], ["O", "4a", 0.1481, 0.7301, 0.8671], ["O", "4a", 0.1841, 0.7352, 0.0879], ["O", "4a", 0.208, 0.4827, 0.2329], ["O", "4a", 0.2205, 0.2921, 0.0728], ["Cl", "4a", 0.1205, 0.9963, 0.3612]]}}, "values": {"volume_Å3_per_atom": 16.71, "density_g_per_cm3": 4.09, "formation_energy_eV_per_atom": -2.768, "band_gap_eV": 5.4, "least_direct_gap_eV": 5.4, "magnetic_order": "none"}, "measured": ["Measured at an unlisted temperature: a = 14.277 Å, b = 5.597 Å and c = 14.159 Å (Yu et al., Journal of the American Chemical Society, 2013; COD 4120694). The relaxed volume is 0.4% larger. In the measured cell, the relaxed fractional coordinates put every atom within 0.12 Å of its measured place."], "notes_on_the_results": {"notes": ["Relaxed Ba₃P₃O₁₀Cl: space group Pca2_1, 68 atoms in the primitive cell, 16.71 Å³ per atom, 4.09 g/cm³", "Neighbours: Ba1 has 9 O at 2.68 to 3.25 Å and 1 Cl at 3.22 Å [1 more O at 3.83 Å]. Ba2 has 7 O at 2.72 to 3.26 Å and 2 Cl at 3.06 and 3.10 Å [2 more O at 3.72 to 3.82 Å]. Ba3 has 8 O at 2.74 to 3.17 Å and 1 Cl at 3.28 Å [1 more O at 3.70 Å]. P1, P2 and P3 have 4 O at 1.51 to 1.66 Å. O1, O5, O6, O9 and O10 have 1 P at 1.51 to 1.54 Å and 3 Ba at 2.72 to 3.25 Å. O2 has 2 P at 1.60 and 1.63 Å (140° apart). O3 has 1 P at 1.51 Å and 2 Ba at 2.79 and 2.83 Å. O4 has 2 P at 1.60 and 1.66 Å (139° apart) and 1 Ba at 2.82 Å. O7 has 1 P at 1.54 Å and 3 Ba (1 at 2.75, 1 at 2.78 and 1 at 2.86 Å). O8 has 1 P at 1.53 Å and 3 Ba (1 at 2.68, 1 at 2.80 and 1 at 3.26 Å). Cl has 4 Ba at 3.06 to 3.28 Å. The shortest Ba–P distance is 3.42 Å.", "Formation energy: −2.768 eV per atom, from bcc Ba (space group Im-3m), black P (space group Cmce; measured enthalpies usually start from red P or else from white P, which lies higher), O₂ molecules and Cl₂ molecules.", "Magnetism: no moments survive from a start with parallel spins.", "Band gap (PBE+D3): 5.40 eV, direct, at Γ."]}, "run_times": {"this_calculation": ["The learned potential PET-MAD, first guess at the structure, which DFT may not use (68 atoms): 23 s on 4 vCPUs (Intel Xeon).", "PBE+D3 single point, 2 runs (68 atoms): 38 s (32 k-points) and 80 s (8 k-points, spin-polarised) on 16 vCPUs (AMD EPYC).", "PBE+D3 relaxation (68 atoms, 8 k-points, 7 steps): 92 s on 16 vCPUs (Intel Xeon).", "PBE+D3 single point with band energies, 2 runs (68 atoms, 8 k-points): 44 s (bands at 4 k-points) and 91 s (bands at 19 k-points) on 16 vCPUs (Intel Xeon).", "s-dftd3, D3 dispersion energies at several volumes (68 atoms): 2 s on 4 vCPUs (AMD EPYC).", "Together these used 94 vCPU-minutes."]}}